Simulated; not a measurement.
{"formula": "C6H6N2O5", "space_group": "P-1", "property": "Bader charges", "method": {"name": "r²SCAN+rVV10, with Bader's analysis of the density", "program": "our DFT code", "known_error": "In our tests on over 100 crystals, our DFT code's and VASP's mean charges of an element differed by 0.01 e in the median, and by about 0.3 e at most, in perchlorates, where our DFT code's match a calculation with all the electrons."}, "notes": ["Sites are numbered by element in the order of the structure's list, and are given only where an element's atoms differ by 0.05 e or more.", "A Bader charge is not an oxidation state: in a salt it's usually smaller, and in an alloy it also counts how the atoms share the space.", "Our own script averages the atoms' charges, and gives any maximum of the density on a bond between two like atoms of a non-metal or metalloid to those atoms.", "The remaining notes are on the crystal's structure and ground state.", "In a crystal of molecules, the gap in r²SCAN+rVV10 was typically 35 to 45% narrower than by G₀W₀ in our tests."], "values": {"mean_charges_e": {"C": 0.76, "H": 0.49, "O": -1.24, "N": -0.65}, "charges_of_unlike_sites_e": {"C1": 0.55, "C2": 0.01, "C3": 0.57, "C4": 1.75, "C5": 0.01, "C6": 1.71, "H1": 0.16, "H2": 0.64, "H3": 0.15, "H4": 0.64, "H5": 0.66, "H6": 0.68, "O1": -1.24, "O2": -1.22, "O3": -1.24, "O4": -1.27, "O5": -1.24, "N1": -0.62, "N2": -0.68}, "mean_basin_volumes_Å3": {"C": 7.8, "H": 2.8, "O": 16.3, "N": 13.2}}, "structure": {"cell": {"a": 6.821, "b": 7.254, "c": 7.733, "alpha": 80.79, "beta": 74.28, "gamma": 68.97}, "sites": [["C", "2i", 0.0663, 0.2784, 0.2964], ["C", "2i", 0.0931, 0.5724, 0.774], ["C", "2i", 0.1894, 0.8331, 0.835], ["C", "2i", 0.219, 0.3302, 0.3722], ["C", "2i", 0.2271, 0.6303, 0.8424], ["C", "2i", 0.3283, 0.907, 0.9058], ["H", "2i", 0.1079, 0.4187, 0.7731], ["H", "2i", 0.2969, 0.8789, 0.3709], ["H", "2i", 0.3565, 0.5254, 0.8994], ["H", "2i", 0.3544, 0.6466, 0.3985], ["H", "2i", 0.3874, 0.1357, 0.9361], ["H", "2i", 0.4482, 0.2204, 0.5034], ["O", "2i", 0.2141, 0.5022, 0.3593], ["O", "2i", 0.2842, 0.0981, 0.8875], ["O", "2i", 0.349, 0.1796, 0.4462], ["O", "2i", 0.4075, 0.7541, 0.4012], ["O", "2i", 0.4733, 0.7901, 0.9744], ["N", "2i", 0.0325, 0.9705, 0.7677], ["N", "2i", 0.094, 0.0864, 0.298]], "relaxed_in": "r²SCAN+rVV10", "starting_structure": "a measured one from the Crystallography Open Database"}, "ground_state": {"method": "r²SCAN+rVV10", "program": "our DFT code", "energy_above_hull_meV_per_atom": 223, "magnetic_order": "none"}, "notes_on_the_results": {"notes": ["The remaining notes are on the crystal's structure and ground state.", "Its volume ends 8% smaller than in the measured structure from which it began. The calculation leaves out thermal and zero-point expansion."]}, "run_times": {"this_property": ["Our DFT code, r²SCAN+rVV10 single point with Bader charges (38 atoms, 120 k-points): 23 s on 16 vCPUs (AMD EPYC)."]}}